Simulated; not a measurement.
{"formula": "LaBS3", "space_group": "C2/m", "property": "band gap under pressure", "method": {"name": "r²SCAN, from cells of slightly less and more volume with the shape and atoms relaxed, at 0 K", "program": "dft", "known_error": "In our tests of r²SCAN on nine mostly stiff crystals without moments, the gap's dE/d ln V was on average 1.0 eV from the measured one and its dE/dP 7 meV per GPa, though a soft crystal's error per GPa can be many times that."}, "notes": ["The remaining notes are on the crystal's structure and ground state.", "The gap in r²SCAN is typically 20 to 30% too narrow, by our tests."], "caution": "Some of these results are doubtful; see the notes after them.", "values": {"gap_slope_with_pressure_meV_per_GPa": null, "gap_slope_with_log_volume_eV": null, "least_direct_gap_slope_with_log_volume_eV": 2.99, "hydrostatic_bulk_modulus_GPa": 59.4}, "structure": {"cell": {"a": 10.349, "b": 8.309, "c": 4.576, "beta": 91.94}, "sites": [["La", "4i", 0.2012, 0, 0.7372], ["B", "4g", 0, 0.3394, 0], ["S", "4i", 0.4025, 0, 0.2108], ["S", "8j", 0.1187, 0.2101, 0.2243]], "relaxed_in": "r²SCAN", "starting_structure": "a calculated one from the Alexandria database"}, "ground_state": {"method": "r²SCAN", "program": "dft", "energy_above_hull_meV_per_atom": 101, "band_gap_eV": 2.28, "magnetic_order": "none"}, "notes_on_the_results": {"notes": ["With 2% less and more volume (steps of 0.02 in ln V), and the shape and atoms relaxed, the pressure changes by +1.26 and −1.12 GPa, which is a bulk modulus of 59.4 GPa. Each 1% of volume changes a by 0.69%, b by 0.16% and c by 0.16%, and the angles too.", "The r²SCAN gap changes by −50 meV when squeezed and by +38 meV when stretched. Those make no single slope, as the top of the valence bands moves to another k-point when squeezed. The squeezed side alone gives a dE/d ln V of 2.48 eV and the stretched side 1.89, and neither counts as a result.", "The least direct gap changes by −62 meV when squeezed and by +58 meV when stretched, so its dE/d ln V is 2.99 eV and its dE/dP is −50.3 meV per GPa.", "The remaining notes are on the crystal's structure and ground state.", "The crystal lies 101 meV per atom above another structure of this formula, one built by analogy with a form of PrBS₃, in space group Pna2_1."]}, "run_times": {"this_property": ["r²SCAN relaxation in a fixed cell, 7 runs (10 atoms, 192 k-points): from 5 s (3 steps) to 18 s (5 steps) on 16 vCPUs, summing to 80 s.", "r²SCAN single point with band energies, 3 runs (10 atoms, 54 k-points): from 14 s (bands at 37 k-points) to 18 s (bands at 67 k-points) on 4 vCPUs (Intel Xeon), summing to 50 s.", "Together these used 25 vCPU-minutes."]}}